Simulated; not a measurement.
{"formula": "Sr2CaMoO6", "space_group": "P2_1/c", "property": "point defect", "of": {"defect": "N on O's site", "site": ["O", "4e", 0.3644, 0.2322, 0.0475]}, "method": {"name": "DD-RSH-CAM supercell at one k-point, with the atoms held where r²SCAN left them after a search in PBEsol, and corrected for its size", "program": "VASP 6.6.1, with our DFT code for the band gap and the permittivities, and pydefect 0.10.1 for the correction", "known_error": "Four deep acceptors' levels were 0.4 to 1.2 eV deeper than measured."}, "notes": ["The remaining notes are on the crystal's structure and ground state.", "The gap in r²SCAN is typically 20 to 30% too narrow, by our tests."], "caution": "Some of these results are doubtful; see the notes after them.", "values": {"host_band_gap_eV": 4.97, "stable_charges": [3, 2, -1], "further_charges_may_be_stable": true, "transition_levels": [{"charges": "+3/+2", "above_valence_band_eV": 1.98, "below_conduction_band_eV": 2.99}, {"charges": "+2/-1", "above_valence_band_eV": 3.03, "below_conduction_band_eV": 1.94}]}, "structure": {"cell": {"a": 5.749, "b": 5.871, "c": 9.979, "beta": 124.98}, "sites": [["Sr", "4e", 0.2583, 0.044, 0.7486], ["Ca", "2a", 0, 0, 0], ["Mo", "2d", 0.5, 0, 0.5], ["O", "4e", 0.191, 0.0268, 0.2733], ["O", "4e", 0.2714, 0.687, 0.04], ["O", "4e", 0.3644, 0.2322, 0.0475]], "relaxed_in": "r²SCAN", "starting_structure": "a measured one from the Crystallography Open Database"}, "ground_state": {"method": "r²SCAN", "program": "our DFT code", "energy_above_hull_meV_per_atom": 0, "magnetic_order": "none"}, "notes_on_the_results": {"notes": ["Charges from +3 to −1 were calculated, in a supercell of 80 atoms whose images lie 11.5 Å apart. There, at one mean-value k-point, away from Γ, VASP relaxed 17 defect structures with PBEsol, and then, with r²SCAN, the best at each charge that the defect held. A relaxation stops, often at its first step in the second functional, once it is predicted to gain under 4 meV more in the first or 8 meV in the second, and that gain is counted. One that runs out of steps may have up to 50 meV left. The size correction (after Kumagai and Oba) uses a static permittivity of 21 to 25 by axis. Of three sites it is on the one that is lowest at a charge of −1, by 0.02 and 0.06 eV in PBEsol. Its other charges were started only there, and on another site its levels may differ.", "VASP then ran DD-RSH-CAM on five of the defect's structures and on the perfect cell, with the atoms held. Those are the states that were stable in r²SCAN or might become so, and the hybrid hasn't tested any other charge. The valence-band top is the perfect cell's highest level, moved by r²SCAN's step from its k-point to the true top, and the gap of 5.0 eV is DD-RSH-CAM's by our DFT code. DD-RSH-CAM's share of exact exchange falls from 100% at short range to 23% at long range, which is the inverse of the crystal's electronic permittivity, and is half way between at 0.3 Å. Where a band edge is made of d levels whose shell isn't full, DD-RSH-CAM's gap can be far too wide: by 1 to 3 eV in the monoxides from MnO to NiO (Liu et al., 2020, J. Phys.: Condens. Matter 32, 015502). In our tests it is 0.7 eV too wide in TiO₂, whose shell is empty, and in LiCoO₂, whose cobalt has no moment, it is 6.5 eV where HSE06 gives 4.2.", "As the Fermi level rises through the gap, the defect's charge goes from +3 to +2, then −1. (+3/+2) lies 1.98 eV above the valence-band top and 2.99 eV below the conduction-band bottom. (+2/−1) lies 3.03 eV above the valence-band top and 1.94 eV below the conduction-band bottom. It takes more than one electron at once (negative U), and there the charge +1 lies 0.12 eV higher and 0 lies 0.45 eV higher.", "Counting from the valence-band top, the study from r²SCAN's energies, in HSE06's gap of 3.8 eV, has (+3/+2) at 1.02 eV; (+2/−1) at 2.02 eV. That puts (+3/+2) 2.76 eV and (+2/−1) 1.77 eV below HSE06's conduction-band bottom.", "At a charge of −1, it has 1 Mo at 1.76 Å, 1 Ca at 2.35 Å and 2 Sr at 2.59 to 2.78 Å, where O had 1 Mo at 1.93 Å, 1 Ca at 2.31 Å and 2 Sr at 2.53 to 2.74 Å. At a charge of +2, with one unpaired electron and 60% of the atoms' spin on one N, it has 1 O at 1.36 Å and 1 Mo at 2.05 Å, where O had 1 Mo at 1.93 Å, 1 Ca at 2.31 Å and 2 Sr at 2.53 to 2.74 Å (of which 2 Sr are now 3.55 Å away and 1 Ca is now 2.56 Å away), and lies 1.0 Å off the site. At a charge of +3, it has 2 O at 1.39 to 1.53 Å and 1 Mo at 1.98 Å, where O had 1 Mo at 1.93 Å, 1 Ca at 2.31 Å and 2 Sr at 2.53 to 2.74 Å (of which 2 Sr are now 3.33 to 3.93 Å away and 1 Ca is now 2.73 Å away), and lies 1.0 Å off the site, and one O atom has moved 0.8 Å towards the defect's site.", "At a charge of −1, DD-RSH-CAM leaves a force of 1.8 eV/Å, net of any in the perfect cell, on an atom, so that state might gain up to some tenths of an eV by relaxing.", "No charge more positive than +3 was calculated, though it may reach one, so a level may be missing. Only the nearest neighbours are listed, so longer bonds may be left out.", "In the study in r²SCAN, the last hole at a charge of +3 is bound hardly more deeply, if at all, than one that traps itself in the perfect crystal, which gains 0.89 eV with its self-interaction avoided. So it may belong or pass to the host, and that charge may not be stable."]}, "run_times": {"this_property": ["Our DFT code, r²SCAN DFPT permittivity and Born charges with their ground state (20 atoms, 60 k-points, further k-points of its own for the field's response): 25 s on 16 vCPUs (AMD EPYC).", "Our DFT code, RPA@r²SCAN dielectric matrix at one q-point with its ground state (20 atoms, 2 k-points, 1,151 empty bands, 150 eV screening cutoff): 25 s on 16 vCPUs (AMD EPYC).", "Our DFT code, DD-RSH-CAM single point (20 atoms, 36 k-points): 85 s on 16 vCPUs (AMD EPYC).", "Our DFT code, DD-RSH-CAM's screened stand-in single point with band energies (20 atoms, 36 k-points, bands at 6 k-points): 2.9 min on 16 vCPUs (AMD EPYC).", "Our DFT code, r²SCAN single point (20 atoms, 36 k-points): 19 s on 4 vCPUs (AMD EPYC).", "Our DFT code, HSE06 single point with band energies (20 atoms, 36 k-points, bands at 6 k-points): 3.0 min on 16 vCPUs (AMD EPYC).", "Our DFT code, r²SCAN single point with band energies (20 atoms, 64 k-points, bands at 4 k-points): 29 s on 4 vCPUs (AMD EPYC).", "Our DFT code, r²SCAN DFPT Γ-point phonons, permittivity and Born charges with their ground state (20 atoms, 60 k-points, further k-points of its own for the field's response): 63 s on 16 vCPUs (AMD EPYC).", "pydefect, finite-size charge corrections, 22 runs: 2 to 3 s each on 4 vCPUs, summing to 49 s.", "Its runs, timed or not, include those on the perfect crystal, and the semilocal search for the defect's structures."]}}